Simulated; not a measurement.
{"formula": "BaCeCuS3", "space_group": "Cmcm", "property": "magnetic ground state among collinear orders", "method": {"name": "r²SCAN+rVV10", "program": "dft", "known_error": "On compounds of Ce, Yb and the actinides in our tests, it told rightly whether a magnet has a net moment or is an antiferromagnet in 29 of 41, and gave moments to 30 of 43 that have no magnetic order. Its competing phases and elements may have used any of our builds. Put on one zero, their energies agreed within 0.13 meV per atom in nine of ten, but about one magnetic run in fifty ended in another state."}, "notes": ["The moments are spins alone, and a site's is that within a sphere whose radius is about 0.4 of its atom's shortest bond.", "r²SCAN leaves the 4f electron of trivalent Ce at the Fermi level, which can make an insulator a metal. A partly filled 4f shell has several states in r²SCAN, and a calculation can end in one that is up to 0.1 eV per atom above the lowest.", "Beside the open 4f shell of trivalent Ce, Eu or Yb, the gap in r²SCAN+rVV10 usually opens at the 4f levels, and was 4 to 8 times too narrow in our tests on five oxides.", "The moment on Ce is the spin alone, without the orbital moment, which opposes the spin and is usually larger."], "caution": "Some of these results are doubtful; see the notes after them.", "structure": {"cell": {"a": 4.105, "b": 13.39, "c": 10.625}, "sites": [["Ba", "4c", 0, 0.2563, 0.25], ["Ce", "4a", 0, 0, 0], ["Cu", "4c", 0, 0.5329, 0.25], ["S", "4c", 0, 0.9344, 0.25], ["S", "8f", 0, 0.3642, 0.5732]], "relaxed_in": "r²SCAN+rVV10", "starting_structure": "a calculated one from the Open Quantum Materials Database"}, "values": {"magnetic_order": "antiferromagnetic", "kind_of_order_is_decided_in_this_method": false, "net_moment_μB_per_formula_unit": 0.0, "site_moments_μB": {"Ce": [0.99, -0.99]}, "list_of_orders": [{"order": "the ground state's order (spins opposed in all of the Ce–Ce pairs at 4.10 Å, all at 5.31 Å and half at 7.00 Å)", "energy_meV_per_magnetic_atom": -1.4}, {"order": "spins opposed in all of the Ce–Ce pairs at 4.10 Å, half at 5.31 Å and half at 7.00 Å", "energy_meV_per_magnetic_atom": -1.2}, {"order": "spins opposed in all of the Ce–Ce pairs at 4.10 Å, none at 5.31 Å and half at 7.00 Å", "energy_meV_per_magnetic_atom": -0.9}, {"order": "spins opposed in none of the Ce–Ce pairs at 4.10 Å, half at 5.31 Å and all at 7.00 Å", "energy_meV_per_magnetic_atom": -0.5}, {"order": "parallel spins", "energy_meV_per_magnetic_atom": 0}]}, "ground_state": {"method": "r²SCAN+rVV10", "program": "dft", "energy_above_hull_meV_per_atom": 0}, "notes_on_the_results": {"notes": ["By their coarse meshes of k-points, the list's energies can be several meV off.", "The magnetic order is undecided, since the lowest states are too close to rank with confidence. One of them has a net moment of 1.0 μB per formula unit, and the values are for another. Spins are opposed in all of the Ce–Ce pairs at 4.10 Å and in all at 5.31 Å. The spins form alternating (112) layers, 3.2 Å apart. The pairs that S bridges at over 140° are Ce–S–Ce at 5.31 Å (143°), all opposed.", "This is the lowest state found from ten collinear starts. The list's distances and energies, per Ce, are from rougher runs with fewer k-points, on the structure relaxed from parallel spins. With the full k-points, and relaxed only where that promised a gain, this state lies 0.9 meV per Ce below parallel spins. Relaxing this order promised next to no gain, so its structure is the one to which the parallel start relaxed. The gap depends on the order: in r²SCAN+rVV10 and on the same k-points, another state, with a net moment of 1.0 μB per formula unit, has a gap that is 0.08 eV narrower. The list leaves out further states, from −0.4 up."]}}